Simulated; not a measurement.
{"formula": "La2MgIr4Sb3", "space_group": "P-4m2", "property": "Mössbauer parameters", "of": {"nucleus": "121Sb"}, "method": {"name": "r²SCAN", "program": "dft", "known_error": "In our tests its isomer shifts missed 16 measured ones by 0.5 mm/s on average, and its quadrupole couplings missed 83 measured ones of various elements, three of them Sb's, by 10% in the median."}, "notes": ["The parameters are for atoms at rest. Velocities are for the γ ray of 37.13 keV. The coupling is eQVzz, for the ground level's tabulated quadrupole moment Q of −543 mb (Stone, IAEA, INDC(NDS)-0833, 2021). A site's number counts its element's sites in the structure's order.", "The isomer shift is against InSb, from the density at the nucleus by a straight line that is fitted to the measured shifts of 16 sites. In our tests that line put InSb itself at +0.47 mm/s, and not at zero. How well it ranks similar crystals hasn't been tested.", "Spin–orbit coupling is left out, which can move the gradients at and beside Ir and Sb. In our tests it moved some heavy elements' by next to nothing, and Bi's in Bi₂Se₃ by over half."], "structure": {"cell": {"a": 4.346, "c": 11.242}, "sites": [["La", "2g", 0, 0.5, 0.246], ["Mg", "1a", 0, 0, 0], ["Ir", "1c", 0.5, 0.5, 0.5], ["Ir", "1d", 0, 0, 0.5], ["Ir", "2g", 0, 0.5, 0.8616], ["Sb", "1b", 0.5, 0.5, 0], ["Sb", "2g", 0, 0.5, 0.6334]], "relaxed_in": "r²SCAN", "starting_structure": "a calculated one from the Alexandria database"}, "values": {"sites": {"Sb1": {"isomer_shift_mm_per_s": 2.76, "quadrupole_coupling_mm_per_s": -1.16, "Vzz_1e21_V_per_m2": 2.64, "asymmetry": 0, "Vzz_axis": "along c"}, "Sb2": {"isomer_shift_mm_per_s": 2.66, "quadrupole_coupling_mm_per_s": 3.0, "Vzz_1e21_V_per_m2": -6.84, "asymmetry": 0.42, "Vzz_axis": "along c (towards a neighbouring Ir)"}}, "mean_isomer_shift_mm_per_s": 2.69}, "ground_state": {"method": "r²SCAN", "program": "dft", "energy_above_hull_meV_per_atom": 39, "magnetic_order": "none"}, "notes_on_the_results": {"notes": ["By Löwdin's projections, Sb1's valence shell holds 1.56 s and 3.77 p electrons, of which the p orbital along the axis of Vzz holds 1.17 electrons, and the two across it 1.30 each on average; Sb2's valence shell holds 1.50 s and 3.41 p electrons, of which the p orbital along the axis of Vzz holds 1.15 electrons, and the two across it 1.13 each on average. These counts move charge from anions to cations, so they compare only between sites with like neighbours, and to about 0.03 electron. In our tests an imbalance of under 0.2 electron followed the gradient poorly. In a few test crystals an s electron was worth about −19 mm/s of shift, and a p electron +1."]}, "run_times": {"this_property": ["r²SCAN single point with electric field gradients (10 atoms, 1,960 k-points): 29 s on 16 vCPUs (AMD EPYC).", "r²SCAN single point with electric field gradients (10 atoms, 864 k-points): 53 s on 4 vCPUs (AMD EPYC).", "r²SCAN single point (10 atoms, 384 k-points): 37 s on 4 vCPUs (AMD EPYC).", "Together these used 14 vCPU-minutes."]}}